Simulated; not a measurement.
{"formula": "Mn3SnN", "space_group": "Pm-3m", "property": "orbital make-up of the electronic states", "method": {"name": "r²SCAN, with Löwdin's projections of the states", "program": "our DFT code", "known_error": "In our tests on 61 crystals, our DFT code and VASP agreed within 0.05 eV on a centre and 1 point on a share nine times in ten, but another choice of orbitals often changes a share by 10 to 60% of itself, and typically moves a centre by 0.1 eV, or by 0.3 for an early metal's d and 0.7 for a metal's p."}, "notes": ["Our DFT code projects the states on free atoms' orbitals, made orthogonal by Löwdin's method, and our own script averages over energy, so counts and shares are approximate.", "A shell's centre is the mean energy of the middle 80% of its filled states, over all its element's atoms, and its marks are the means around their 10% and 90% points. Its count includes its share of the bonds, so a formally empty shell has one too.", "What a shell has below the lowest energy that is counted, as in the 2s bands of N, O and F, is left out, so its count can be short.", "Energies are from the Fermi level, and states are counted down to −12 eV, or −17 for Sn 5s. A shell may have gaps between its marks, so its centre is a mean and needn't be a level. Weight in a distant band can pull a mark far out, and the centre too.", "Densities of states are of both spins, and are converged to about 5%, except beside narrow peaks and in dips. Those at the Fermi level are averaged over about 0.1 eV, so beside a steep edge they take in its tail.", "The rest of the states lies in shells that aren't named, such as most elements' outer s, or in no orbital, as between the atoms. Most metals' empty p shells aren't projected on, so their neighbours' counts and shares take in part of that weight.", "These states are calculated without spin–orbit coupling, which would split Sn 5p.", "The remaining notes are on the crystal's structure and ground state.", "A non-collinear magnetic order, of which none was calculated, may be lower.", "r²SCAN can give a metal moments that are too large, or that the real one lacks, and can choose the wrong order.", "r²SCAN's large moments on Mn made several metals' volumes over 5% too large in our tests."], "caution": "The crystal's structure or ground state is in some doubt; see the notes after the results.", "structure": {"cell": {"a": 4.087}, "sites": [["Mn", "3c", 0, 0.5, 0.5], ["Sn", "1a", 0, 0, 0], ["N", "1b", 0.5, 0.5, 0.5]], "relaxed_in": "r²SCAN", "starting_structure": "a calculated one from the Materials Project"}, "values": {"filled_shells": {"Mn 3d": {"electrons_per_atom": 5.6, "centre_eV": -2.93, "lower_mark_eV": -5.5, "upper_mark_eV": -0.9}, "Sn 5s": {"electrons_per_atom": 1.6, "centre_eV": -8.45, "lower_mark_eV": -9.8, "upper_mark_eV": -3.2}, "Sn 5p": {"electrons_per_atom": 3.3, "centre_eV": -3.65, "lower_mark_eV": -6.5, "upper_mark_eV": -0.9}, "N 2p": {"electrons_per_atom": 4.4, "centre_eV": -5.8, "lower_mark_eV": -7.4, "upper_mark_eV": -2.4}}, "states_at_the_fermi_level_per_eV_per_atom": 0.32, "mean_states_per_eV_per_atom_in_ranges_from_the_fermi_level": {"−1.5 to 0 eV": 0.57, "−0.3 to 0 eV": 0.62, "0 to 0.3 eV": 0.27, "0 to 1.5 eV": 0.52}, "shares_at_the_fermi_level_percent": {"Mn 3d": 66, "Sn 5p": 19, "N 2p": 4, "Sn 5s": 2, "the rest": 8}, "states_at_the_fermi_level_per_eV_per_atom_of_its_element": {"Mn 3d": 0.35, "Sn 5s": 0.032, "Sn 5p": 0.31, "N 2p": 0.071}}, "ground_state": {"method": "r²SCAN", "program": "our DFT code", "energy_above_hull_meV_per_atom": 0, "magnetic_order": "antiferromagnetic", "kind_of_order_is_decided_in_this_method": false}, "notes_on_the_results": {"notes": ["Within 1.5 eV of the Fermi level the density of states, per eV and atom and averaged over about 0.1 eV, is highest (0.96) at +1.40 eV. Within 1.5 eV of the Fermi level it is lowest (0.27) at −0.90 eV.", "The remaining notes are on the crystal's structure and ground state.", "The magnetic order is undecided, since the lowest states are too close to rank with confidence.", "In its magnetic order, a distortion strains the crystal by up to 2.7%, which is averaged out in the structure that is given."]}, "run_times": {"this_property": ["Our DFT code, r²SCAN single point with density of states (10 atoms, 8×8×8 k-mesh, 14×14×14 k-mesh for the density of states, spin-polarised): 43 s on 16 vCPUs (AMD EPYC)."]}}